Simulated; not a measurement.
{"series": "Ions by the loss of C5Me5 from M(C5Me5)Me2, in the gas", "what_changes": "the central atom, M", "about": "These values are gathered from the members' own records, and the series may have further members that aren't given here. A pair of members is compared in the methods that have both. The methods disagree on it if two put it in opposite orders, each by more than any stated margin, and it's otherwise too close to tell if one is within that margin. Signs are counted likewise. A percentage is null where the mean size is within the margin. Agreement between methods doesn't show that they're right.", "quantities": [{"quantity": "the threshold at 0 K of dissociative attachment, with the electron on what is lost, in eV", "methods_and_checks": ["A threshold is the least energy that an electron has to bring for the parts at rest, with no barrier or resonance calculated, and a negative one means that the step gives out energy. Single points in PySCF, in a triple-zeta basis with diffuse functions (quadruple zeta for CCSD(T)), on ωB97X-D3(BJ) structures, with a shared spin–orbit shift and, unless the value is vertical, zero-point energy. A member may never have been made. Each ion has the lowest form that any start reached. Other isomers weren't searched for, and may lie lower. Thresholds of attachment aren't checked against measurements."], "members": [{"member": "e⁻ + Al(C5Me5)Me2 → AlMe2 + C5Me5⁻", "ωB97M-V": 2.14, "PBE0-D3(BJ)": 1.94, "r²SCAN-D4": 1.87, "B2GP-PLYP-D3(BJ)": 1.97}, {"member": "e⁻ + Ga(C5Me5)Me2 → GaMe2 + C5Me5⁻", "ωB97M-V": 1.41, "PBE0-D3(BJ)": 1.4, "r²SCAN-D4": 1.35, "B2GP-PLYP-D3(BJ)": 1.56}, {"member": "e⁻ + In(C5Me5)Me2 → InMe2 + C5Me5⁻", "ωB97M-V": 1.04, "PBE0-D3(BJ)": 0.98, "r²SCAN-D4": 0.92, "B2GP-PLYP-D3(BJ)": 1.16}], "agreement": {"margin": 0.05, "all methods": {"on_each_member's_sign": {"agree": 3, "disagree": 0}, "on_each_pair's_order": {"agree": 3, "disagree": 0}}, "PBE0-D3(BJ) against ωB97M-V": {"on_each_member's_sign": {"agree": 3, "disagree": 0}, "on_each_pair's_order": {"agree": 3, "disagree": 0}, "mean_difference": -0.09, "mean_absolute_difference_as_percent_of_the_mean_size": 5.9, "mean_absolute_difference_in_changes_between_members_as_percent_of_their_mean_size": 17.3}, "r²SCAN-D4 against ωB97M-V": {"on_each_member's_sign": {"agree": 3, "disagree": 0}, "on_each_pair's_order": {"agree": 3, "disagree": 0}, "mean_difference": -0.15, "mean_absolute_difference_as_percent_of_the_mean_size": 9.8, "mean_absolute_difference_in_changes_between_members_as_percent_of_their_mean_size": 19.1}, "B2GP-PLYP-D3(BJ) against ωB97M-V": {"on_each_member's_sign": {"agree": 3, "disagree": 0}, "on_each_pair's_order": {"agree": 3, "disagree": 0}, "mean_difference": 0.0333, "mean_absolute_difference_as_percent_of_the_mean_size": 9.6, "mean_absolute_difference_in_changes_between_members_as_percent_of_their_mean_size": 29.1}}}, {"quantity": "the threshold at 0 K of dissociative ionisation, in eV", "methods_and_checks": ["A threshold is the least energy that an electron has to bring for the parts at rest, with no barrier or resonance calculated, and a negative one means that the step gives out energy. Single points in PySCF, in a triple-zeta basis with diffuse functions (quadruple zeta for CCSD(T)), on ωB97X-D3(BJ) structures, with a shared spin–orbit shift and, unless the value is vertical, zero-point energy. A member may never have been made. Each ion has the lowest form that any start reached. Other isomers weren't searched for, and may lie lower. The check that follows covers only the members that are marked as within it. On 16 measured thresholds of dissociative ionisation (of halomethanes, three hydrides and three carbonyls), ωB97M-V is off by a mean of 0.25 eV (2.1%), which passes the limit of 3% that was set beforehand, as do its trends."], "members": [{"member": "e⁻ + Al(C5Me5)Me2 → AlMe2⁺ + C5Me5 + 2 e⁻", "ωB97M-V": 9.39, "PBE0-D3(BJ)": 9.34, "r²SCAN-D4": 9.28, "B2GP-PLYP-D3(BJ)": 9.39}, {"member": "e⁻ + Ga(C5Me5)Me2 → GaMe2⁺ + C5Me5 + 2 e⁻", "ωB97M-V": 8.56, "PBE0-D3(BJ)": 8.5, "r²SCAN-D4": 8.51, "B2GP-PLYP-D3(BJ)": 8.74}, {"member": "e⁻ + In(C5Me5)Me2 → InMe2⁺ + C5Me5 + 2 e⁻", "ωB97M-V": 8.12, "PBE0-D3(BJ)": 7.99, "r²SCAN-D4": 7.97, "B2GP-PLYP-D3(BJ)": 8.26}], "agreement": {"margin": 0.05, "all methods": {"on_each_member's_sign": {"agree": 3, "disagree": 0}, "on_each_pair's_order": {"agree": 3, "disagree": 0}}, "PBE0-D3(BJ) against ωB97M-V": {"on_each_member's_sign": {"agree": 3, "disagree": 0}, "on_each_pair's_order": {"agree": 3, "disagree": 0}, "mean_difference": -0.08, "mean_absolute_difference_as_percent_of_the_mean_size": 0.9, "mean_absolute_difference_in_changes_between_members_as_percent_of_their_mean_size": 6.3}, "r²SCAN-D4 against ωB97M-V": {"on_each_member's_sign": {"agree": 3, "disagree": 0}, "on_each_pair's_order": {"agree": 3, "disagree": 0}, "mean_difference": -0.103, "mean_absolute_difference_as_percent_of_the_mean_size": 1.2, "mean_absolute_difference_in_changes_between_members_as_percent_of_their_mean_size": 7.9}, "B2GP-PLYP-D3(BJ) against ωB97M-V": {"on_each_member's_sign": {"agree": 3, "disagree": 0}, "on_each_pair's_order": {"agree": 3, "disagree": 0}, "mean_difference": 0.107, "mean_absolute_difference_as_percent_of_the_mean_size": 1.2, "mean_absolute_difference_in_changes_between_members_as_percent_of_their_mean_size": 14.2}}}, {"quantity": "the threshold at 0 K of dissociative attachment, with the electron on what remains, in eV", "methods_and_checks": ["A threshold is the least energy that an electron has to bring for the parts at rest, with no barrier or resonance calculated, and a negative one means that the step gives out energy. Single points in PySCF, in a triple-zeta basis with diffuse functions (quadruple zeta for CCSD(T)), on ωB97X-D3(BJ) structures, with a shared spin–orbit shift and, unless the value is vertical, zero-point energy. A member may never have been made. Each ion has the lowest form that any start reached. Other isomers weren't searched for, and may lie lower. Thresholds of attachment aren't checked against measurements."], "members": [{"member": "e⁻ + Al(C5Me5)Me2 → AlMe2⁻ + C5Me5", "ωB97M-V": 2.47, "PBE0-D3(BJ)": 2.36, "r²SCAN-D4": 2.3, "B2GP-PLYP-D3(BJ)": 2.48}, {"member": "e⁻ + Ga(C5Me5)Me2 → GaMe2⁻ + C5Me5", "ωB97M-V": 1.7, "PBE0-D3(BJ)": 1.71, "r²SCAN-D4": 1.63, "B2GP-PLYP-D3(BJ)": 1.94}, {"member": "e⁻ + In(C5Me5)Me2 → InMe2⁻ + C5Me5", "ωB97M-V": 1.07, "PBE0-D3(BJ)": 1.03, "r²SCAN-D4": 0.91, "B2GP-PLYP-D3(BJ)": 1.24}], "agreement": {"margin": 0.05, "all methods": {"on_each_member's_sign": {"agree": 3, "disagree": 0}, "on_each_pair's_order": {"agree": 3, "disagree": 0}}, "PBE0-D3(BJ) against ωB97M-V": {"on_each_member's_sign": {"agree": 3, "disagree": 0}, "on_each_pair's_order": {"agree": 3, "disagree": 0}, "mean_difference": -0.0467, "mean_absolute_difference_as_percent_of_the_mean_size": 3.1, "mean_absolute_difference_in_changes_between_members_as_percent_of_their_mean_size": 8.6}, "r²SCAN-D4 against ωB97M-V": {"on_each_member's_sign": {"agree": 3, "disagree": 0}, "on_each_pair's_order": {"agree": 3, "disagree": 0}, "mean_difference": -0.133, "mean_absolute_difference_as_percent_of_the_mean_size": 7.6, "mean_absolute_difference_in_changes_between_members_as_percent_of_their_mean_size": 7.1}, "B2GP-PLYP-D3(BJ) against ωB97M-V": {"on_each_member's_sign": {"agree": 3, "disagree": 0}, "on_each_pair's_order": {"agree": 3, "disagree": 0}, "mean_difference": 0.14, "mean_absolute_difference_as_percent_of_the_mean_size": 8.0, "mean_absolute_difference_in_changes_between_members_as_percent_of_their_mean_size": 16.4}}}]}